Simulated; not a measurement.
{"formula": "Sc5In4Ga", "space_group": "P4/mmm", "property": "magnetic ground state among collinear orders", "method": {"name": "r²SCAN", "program": "dft", "known_error": "On metals with no moment on V to Ni or in an f shell in our tests, it told rightly whether a magnet has a net moment or is an antiferromagnet in 4 of 7, gave moments to 7 of 18 that have no magnetic order, and made weak magnets' moments several times too large. Its competing phases and elements may have used any of our builds. Put on one zero, their energies agreed within 0.13 meV per atom in nine of ten, but about one magnetic run in fifty ended in another state."}, "notes": ["The moments are spins alone, and a site's is that within a sphere whose radius is about 0.4 of its atom's shortest bond.", "A label such as Sc1 counts that element's sites, in the structure's order.", "r²SCAN can give a metal moments that are too large, or that the real one lacks, and can choose the wrong order."], "caution": "Some of these results are doubtful; see the notes after them.", "values": {"magnetic_order": "antiferromagnetic", "kind_of_order_is_decided_in_this_method": false, "net_moment_μB_per_formula_unit": 0.0, "site_moments_μB": {"Sc1": [0.4, -0.4], "Sc2": [0.41, -0.41], "Sc3": [0.27, -0.27]}, "list_of_orders": [{"order": "spins opposed in all of the Sc3–Sc3 pairs at 3.79 Å, half of the Sc1–Sc2 pairs at 4.40 Å and all of the Sc2–Sc3 pairs at 4.42 Å", "energy_meV_per_magnetic_atom": -5.1}, {"order": "the ground state's order (spins opposed in all of the Sc3–Sc3 pairs at 3.79 Å, all of the Sc1–Sc2 pairs at 4.40 Å and all of the Sc2–Sc3 pairs at 4.42 Å)", "energy_meV_per_magnetic_atom": -4.9}, {"order": "spins opposed in all of the Sc3–Sc3 pairs at 3.79 Å, all of the Sc1–Sc2 pairs at 4.40 Å and half of the Sc2–Sc3 pairs at 4.42 Å", "energy_meV_per_magnetic_atom": -4.7}, {"order": "parallel spins", "energy_meV_per_magnetic_atom": 0}]}, "structure": {"cell": {"a": 3.17, "c": 21.429}, "sites": [["Sc", "1a", 0, 0, 0], ["Sc", "2g", 0, 0, 0.2055], ["Sc", "2g", 0, 0, 0.4116], ["In", "2h", 0.5, 0.5, 0.1026], ["In", "2h", 0.5, 0.5, 0.3077], ["Ga", "1d", 0.5, 0.5, 0.5]], "relaxed_in": "r²SCAN", "starting_structure": "a calculated one from the Alexandria database"}, "ground_state": {"method": "r²SCAN", "program": "dft", "energy_above_hull_meV_per_atom": 13}, "notes_on_the_results": {"notes": ["By their coarse meshes of k-points, the list's energies can be several meV off.", "The magnetic order is undecided, since the lowest states are too close to rank with confidence. One of them has a net moment of 0.5 μB per formula unit, and the values are for another. Spins are parallel out to 3.17 Å, and opposed in all of the Sc3–Sc3 pairs at 3.79 Å and in all of the Sc1–Sc2 pairs at 4.40 Å. The spins form alternating (001) layers, 3.8 to 4.4 Å apart.", "This is the lowest state found from 31 collinear starts. The list's distances and energies, per Sc, are from rougher runs with fewer k-points, on the structure relaxed from parallel spins. With the full k-points, and relaxed only where that promised a gain, this state lies 4.2 meV per Sc below parallel spins. Relaxing this order promised next to no gain, so its structure is the one to which the parallel start relaxed. The order that is lowest in the list ends 0.9 meV per Sc above this one. The list leaves out further states, from −3.3 up."]}}